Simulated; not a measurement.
{"formula": "Ba4CaTi5O15", "space_group": "P4/mmm", "property": "spin–orbit splittings at the band edges", "method": {"name": "r²SCAN with spin–orbit coupling", "program": "dft", "known_error": "In our tests on 11 semiconductors with no atom heavier than tellurium, r²SCAN's split-off energies were typically 5% under the measured ones (in Carrier and Wei, arXiv:cond-mat/0403409), while its gaps are usually too narrow, and its spin splittings have had only one test against measurement (Sakano et al., arXiv:1205.3005)."}, "notes": ["The bands, and so the gap, were made self-consistent with spin–orbit coupling, with no atom moved.", "The crystal has an inversion, which with time reversal keeps every level twofold, so no band's spins are split.", "The remaining notes are on the crystal's structure and ground state.", "The gap in r²SCAN is typically 20 to 30% too narrow, by our tests."], "structure": {"cell": {"a": 3.967, "c": 19.827}, "sites": [["Ba", "2g", 0, 0, 0.196], ["Ba", "2g", 0, 0, 0.3988], ["Ca", "1a", 0, 0, 0], ["Ti", "1d", 0.5, 0.5, 0.5], ["Ti", "2h", 0.5, 0.5, 0.095], ["Ti", "2h", 0.5, 0.5, 0.2975], ["O", "1c", 0.5, 0.5, 0], ["O", "2e", 0, 0.5, 0.5], ["O", "2h", 0.5, 0.5, 0.1966], ["O", "2h", 0.5, 0.5, 0.3988], ["O", "4i", 0, 0.5, 0.0925], ["O", "4i", 0, 0.5, 0.2974]], "relaxed_in": "r²SCAN", "starting_structure": "a calculated one from the Materials Project"}, "values": {"r²SCAN_gap_without_the_coupling_eV": 2.16, "r²SCAN_gap_with_the_coupling_eV": 2.15, "valence_top_at": "A", "conduction_bottom_at": "Γ", "valence_spin_splitting_meV": 0, "valence_spin_splitting_coefficient_α_eV_Å": 0, "conduction_spin_splitting_meV": 0, "conduction_spin_splitting_coefficient_α_eV_Å": 0}, "ground_state": {"method": "r²SCAN", "program": "dft", "energy_above_hull_meV_per_atom": 22, "magnetic_order": "none"}, "notes_on_the_results": {"notes": ["Without the coupling, neither edge is a threefold level that lies clear of the other bands, so no split-off energy is given."]}, "run_times": {"this_property": ["r²SCAN+SOC single point with band energies (25 atoms, 32 k-points, with a search for the band edges over many further k-points): 24 s on 16 vCPUs (AMD EPYC)."]}}